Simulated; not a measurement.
{"formula": "Ni6AlSi", "space_group": "P4/mmm", "property": "electric field gradients and quadrupole couplings", "method": {"name": "r²SCAN", "program": "our DFT code", "known_error": "In our tests on 74 crystals, 83 quadrupole couplings of various elements lay typically 10% from the measured ones, and within 25% four times in five, though small ones can be far off."}, "notes": ["The gradients are for atoms at rest. Vzz is the tensor's principal value of largest size. A coupling is the size of eQVzz/h, for the isotope's tabulated quadrupole moment Q (Stone, IAEA, INDC(NDS)-0833, 2021). A site's number counts its element's sites in the structure's order."], "caution": "Some of these results are doubtful; see the notes after them.", "values": {"sites": {"Ni1": {"Vzz_1e21_V_per_m2": -3.14, "asymmetry": 0.0, "isotope": "61Ni", "quadrupole_coupling_size_MHz": 12.3, "highest_NQR_line_MHz": 6.15}, "Ni2": {"Vzz_1e21_V_per_m2": -1.27, "asymmetry": 0.0, "isotope": "61Ni", "quadrupole_coupling_size_MHz": 4.99, "highest_NQR_line_MHz": 2.5}, "Ni3": {"Vzz_1e21_V_per_m2": 2.82, "asymmetry": 0.89, "isotope": "61Ni", "quadrupole_coupling_size_MHz": 11.0, "highest_NQR_line_MHz": 6.21}, "Al": {"Vzz_1e21_V_per_m2": -0.14, "asymmetry": 0.0, "Vzz_axis": "along c", "isotope": "27Al", "quadrupole_coupling_size_MHz": 0.483, "highest_NQR_line_MHz": 0.145}, "Si": {"Vzz_1e21_V_per_m2": -0.17, "asymmetry": 0.0}}}, "structure": {"cell": {"a": 3.612, "c": 6.577}, "sites": [["Ni", "1a", 0, 0, 0], ["Ni", "1d", 0.5, 0.5, 0.5], ["Ni", "4i", 0, 0.5, 0.2408], ["Al", "1b", 0, 0, 0.5], ["Si", "1c", 0.5, 0.5, 0]], "relaxed_in": "r²SCAN", "starting_structure": "a calculated one from the Open Quantum Materials Database"}, "ground_state": {"method": "r²SCAN", "program": "our DFT code", "energy_above_hull_meV_per_atom": 42, "magnetic_order": "none"}, "notes_on_the_results": {"notes": ["By Löwdin's projections, Al's p orbital along the axis of Vzz holds 0.92 electrons, and the two across it 0.87 each on average. These counts move charge from anions to cations, so they compare only between sites with like neighbours, and to about 0.03 electron. In our tests an imbalance of under 0.2 electron followed the gradient poorly.", "The gradient at Ni1, Ni2 and Ni3 is less sure than the known error says. In our repeats of gradients over 0.3 × 10²¹ V/m² that passed our other checks, our DFT code's and VASP's sizes differed by over a quarter at 17 of 48 sites of Ni and 12 of 44 of Ir, against 4% of all others.", "At Ni1, Ni2, Ni3 and Si, a coarser mesh of k-points may change the gradient by up to a quarter, or by 0.04 × 10²¹ V/m² where it is small.", "Where the asymmetry is near 1, Vzz's sign and axis say little.", "The remaining notes are on the crystal's structure and ground state.", "The crystal's relaxation moved far from the starting structure.", "Another structure of this formula, one from the Materials Project in space group P4/mmm too but with its atoms arranged differently, lies 42 meV per atom below the crystal."]}, "run_times": {"this_property": ["Our DFT code, r²SCAN single point with electric field gradients (8 atoms, 4,608 k-points): 11 s on 16 vCPUs (AMD EPYC).", "Our DFT code, r²SCAN single point with electric field gradients (8 atoms, 2,250 k-points): 34 s on 4 vCPUs (AMD EPYC).", "Our DFT code, r²SCAN single point (8 atoms, 980 k-points): 24 s on 4 vCPUs (AMD EPYC).", "Together these used 6.8 vCPU-minutes."]}}